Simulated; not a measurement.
{"material": "amorphous SiO₂/largely crystalline HfO₂ with an oxide layer of 75% Nb and 25% B", "family": "dipole layers between amorphous silica and largely crystalline hafnia", "design": {"dopant": "Nb", "codopant": "B", "share": 25}, "added_cations_1e14_per_cm2": {"B": 1.81, "Nb": 5.44}, "method": "Learned potentials made this structure. NEP89 quenched the two films, and PET-MAD relaxed them, and then, with every mass set to 25 u, melted the middle of the stack at 5000 K, held it at 3200 K for 4.5 ps, cooled it to 1400 K in 9 ps and then to 100 K, and relaxed it. r²SCAN at 500 eV (PAW, Γ point, dipole correction) then relaxed it for up to 12 steps, towards 0.12 eV/Å. Atoms tagged 0 stayed where the potentials put them, and those tagged 2 moved as one body. The undoped stacks' and crystalline oxides' values were calculated beforehand in the DFT code, with the same PAW files. A threshold shift is the vacuum step of a blank, which is the same stack with a layer of HfO₂, less this stack's.", "check_against_measurements": "This method missed its check: for six elements, differences between mean shifts were 0.32 V off, where 0.25 was allowed and predicting no change gives 0.44. That supports a large change's direction, and not its size. The other quantities are unchecked. No measured shift was compared for B. No measured shift was compared for Nb.", "limits": "There is no silicon channel, gate metal or fixed charge, and the layer was put at the interface by hand. The potentials have no explicit long-range electrostatics. PET-MAD's energies favour large dipoles more than r²SCAN's do, so it probably exaggerates differences between layers. The slab's free faces can set its gap. The melt's height is fixed by an assumed volume for each oxide, which the added thickness mostly repeats.", "note": "This is one small glass. Its step scatters from glass to glass by 0.6 to 1.2 V, depending on the layer, so only the mean of many is a prediction. A state's shares are as the DFT code divides it among the atoms, and another division would give other shares.", "zero_of_the_shifts": "The blank only adds HfO₂ to HfO₂, which should shift nothing, yet its vacuum step lies 0.26 ± 0.05 V from that of the stack with no layer, for an unknown cause. So the zero of these shifts is unsure by about that much, and those from the blank were mostly more negative than the measured ones. This layer's mean shift is negative from the blank and positive from the stack with no layer, so the calculation doesn't show which way it moves a threshold.", "threshold_shift_of_all_cells_V": {"mean": -0.247, "standard_error": 0.063, "cells": 122, "mean_from_the_stack_with_no_layer": 0.011}, "r2SCAN": {"vacuum_step_hafnia_less_silica_eV": -1.225, "slab_gap_eV": 3.026, "highest_filled_state_shares": {"O": 0.95, "Si": 0.0, "Hf": 0.04, "Nb": 0.0, "B": 0.0}, "lowest_empty_state_shares": {"O": 0.29, "Si": 0.0, "Hf": 0.05, "Nb": 0.66, "B": 0.0}, "threshold_shift_V": 0.491, "largest_force_left_eV_per_angstrom": 0.096, "dopants": {"B": {"effective_coordination_number": 2.96, "oxygen_bond_angstrom": 1.364, "share_of_its_oxygens_on_Si": 0.17, "share_of_its_oxygens_on_Hf": 0.67}, "Nb": {"effective_coordination_number": 4.96, "oxygen_bond_angstrom": 1.945, "share_of_its_oxygens_on_Si": 0.07, "share_of_its_oxygens_on_Hf": 0.81}}, "Si_O_Si_bridges": 46, "oxygens_on_one_Si": 4, "O_O_bonds": 0}, "structure_from_the_learned_potentials": {"cell_angstrom": [10.5, 10.5, 30.0], "elements": "O O Si O O O O O O O Si O O O Si Si O O Si Si O O Si Si O O Si O Si Si O Si Si Si Si Si O Si Si O Si O Si O O O O O Si O O O O O O Si O O O O O O O Si O O Si O O O O O O Hf Hf Hf O O O Hf O O O O O Hf O O O Hf Hf Hf O O O Hf O O O O O Hf O O O O O O O Hf O O O O Hf O Hf O O Hf Hf O O O Hf O O O O O Hf O Hf Hf Hf Hf O Hf O O O Hf O Hf O O O O Nb O Nb Nb O O Nb O O O Nb O B O B O O O O O Nb O", "tags": "10100010110100101111011010000011100011111111101011110000100000100001011122112221211122111112122221211212212122121111121221112222222111121112222111111111111111111111111111", "positions_angstrom": [[8.402, 8.795, 10.252], [10.096, 2.97, 6.341], [1.113, 9.714, 11.571], [10.276, 7.886, 8.464], [8.275, 9.634, 7.82], [0.673, 5.413, 7.582], [8.037, 3.841, 10.722], [6.567, 9.819, 5.676], [0.034, 4.663, 11.016], [1.11, 0.578, 12.445], [7.968, 6.648, 6.69], [6.474, 5.953, 13.741], [10.433, 0.871, 7.885], [6.603, 4.826, 8.682], [6.414, 6.864, 12.398], [10.237, 1.318, 6.33], [4.05, 3.678, 13.122], [2.471, 4.753, 14.845], [6.22, 0.11, 12.738], [1.555, 5.177, 10.88], [8.426, 7.992, 5.834], [3.639, 1.978, 11.279], [4.839, 2.749, 12.068], [3.906, 7.888, 8.24], [1.364, 6.511, 10.025], [9.047, 0.356, 5.706], [1.273, 0.52, 8.716], [5.052, 3.951, 6.86], [8.095, 9.594, 6.208], [8.754, 8.41, 8.772], [5.536, 3.732, 10.989], [4.132, 8.706, 11.379], [3.1, 2.646, 9.912], [2.573, 0.771, 6.176], [4.541, 2.48, 7.311], [5.128, 10.182, 6.341], [2.549, 8.948, 11.825], [0.29, 1.965, 12.591], [8.567, 9.032, 11.829], [4.912, 0.692, 16.659], [6.696, 4.625, 10.304], [4.916, 7.519, 12.21], [2.536, 4.201, 13.332], [2.58, 4.169, 10.111], [2.18, 5.446, 12.345], [2.347, 10.496, 7.612], [5.865, 1.707, 12.758], [4.578, 6.407, 8.091], [9.567, 3.554, 10.37], [10.058, 2.205, 11.138], [6.691, 6.068, 11.02], [9.625, 1.927, 13.732], [7.896, 7.128, 8.259], [5.435, 1.147, 7.023], [3.135, 2.264, 6.515], [9.962, 4.317, 7.303], [7.764, 10.405, 12.198], [4.354, 2.448, 8.917], [2.32, 7.533, 8.001], [6.473, 6.124, 6.332], [8.878, 5.3, 6.58], [1.109, 0.936, 5.495], [4.126, 8.426, 9.771], [0.96, 6.769, 8.476], [9.624, 3.639, 8.75], [4.681, 8.892, 7.226], [5.628, 5.337, 7.483], [1.806, 1.89, 9.357], [3.78, 10.468, 5.417], [10.197, 8.993, 12.062], [1.4, 3.075, 13.025], [1.012, 10.006, 9.956], [5.72, 5.712, 22.573], [6.974, 2.21, 24.154], [8.382, 3.908, 19.062], [5.652, 2.239, 20.295], [8.443, 5.714, 22.759], [5.72, 2.211, 22.572], [5.682, 0.461, 24.529], [0.433, 7.404, 16.673], [5.681, 7.467, 24.528], [0.668, 10.39, 18.442], [2.16, 5.976, 19.573], [5.956, 7.295, 15.97], [0.428, 3.963, 24.52], [9.559, 7.462, 23.047], [4.533, 7.473, 20.922], [9.97, 7.359, 20.953], [4.429, 3.96, 20.913], [5.592, 2.654, 16.836], [8.167, 0.579, 18.468], [6.977, 9.209, 24.154], [6.76, 0.422, 19.995], [3.195, 2.213, 22.768], [5.723, 9.207, 22.571], [9.557, 3.962, 23.046], [0.428, 0.462, 24.521], [10.168, 7.651, 18.453], [8.444, 9.211, 22.76], [9.322, 2.043, 19.261], [1.452, 2.798, 18.648], [4.307, 7.465, 23.058], [2.574, 4.49, 17.193], [8.124, 7.46, 24.577], [2.869, 3.962, 24.58], [6.88, 7.839, 19.984], [5.681, 3.965, 24.529], [9.636, 3.951, 20.912], [8.122, 3.962, 24.573], [1.72, 9.211, 24.154], [4.56, 5.814, 18.921], [0.427, 7.462, 24.521], [8.545, 6.979, 16.566], [0.462, 2.474, 16.006], [5.955, 5.885, 20.35], [4.109, 3.364, 15.81], [0.441, 2.33, 20.431], [0.471, 5.706, 22.564], [1.73, 3.892, 20.843], [1.721, 5.71, 24.153], [6.976, 5.712, 24.154], [4.62, 8.868, 18.644], [4.433, 0.568, 20.929], [6.983, 2.358, 18.402], [9.558, 0.463, 23.048], [3.192, 9.215, 22.768], [2.868, 0.463, 24.583], [3.193, 5.714, 22.767], [0.467, 2.21, 22.566], [8.124, 0.461, 24.576], [4.309, 0.463, 23.06], [10.362, 0.462, 20.995], [5.745, 9.25, 15.984], [0.244, 9.144, 20.263], [5.481, 9.37, 20.429], [4.309, 3.965, 23.057], [6.412, 4.616, 16.596], [3.117, 4.122, 19.325], [2.299, 7.504, 17.359], [0.47, 9.208, 22.566], [8.441, 2.211, 22.76], [1.722, 2.212, 24.152], [2.867, 7.462, 24.582], [0.484, 5.599, 20.518], [3.773, 9.37, 15.841], [6.174, 9.932, 14.214], [0.421, 9.252, 15.854], [7.702, 7.877, 12.586], [0.556, 3.964, 17.192], [8.454, 4.434, 14.742], [8.818, 2.717, 15.302], [8.161, 7.783, 18.455], [7.098, 2.113, 15.547], [5.093, 9.978, 11.733], [3.299, 7.534, 18.939], [0.373, 5.508, 16.143], [6.873, 3.962, 20.431], [10.254, 4.89, 18.748], [0.611, 0.401, 16.716], [9.041, 3.617, 17.091], [3.098, 4.218, 15.936], [7.675, 5.888, 18.945], [3.657, 0.139, 16.304], [2.138, 8.569, 19.979], [9.18, 0.84, 16.68], [2.484, 0.8, 16.403], [8.858, 9.409, 19.394], [7.262, 9.281, 17.49], [7.166, 5.88, 15.554], [4.493, 2.714, 18.668]]}, "structure_after_r2SCAN": {"cell_angstrom": [10.5, 10.5, 30.0], "elements": "O O Si O O O O O O O Si O O O Si Si O O Si Si O O Si Si O O Si O Si Si O Si Si Si Si Si O Si Si O Si O Si O O O O O Si O O O O O O Si O O O O O O O Si O O Si O O O O O O Hf Hf Hf O O O Hf O O O O O Hf O O O Hf Hf Hf O O O Hf O O O O O Hf O O O O O O O Hf O O O O Hf O Hf O O Hf Hf O O O Hf O O O O O Hf O Hf Hf Hf Hf O Hf O O O Hf O Hf O O O O Nb O Nb Nb O O Nb O O O Nb O B O B O O O O O Nb O", "tags": "10100010110100101111011010000011100011111111101011110000100000100001011122112221211122111112122221211212212122121111121221112222222111121112222111111111111111111111111111", "positions_angstrom": [[8.402, 8.801, 10.25], [10.096, 2.97, 6.341], [1.106, 9.749, 11.574], [10.276, 7.886, 8.464], [8.275, 9.634, 7.82], [0.673, 5.413, 7.582], [8.015, 3.868, 10.728], [6.567, 9.819, 5.676], [0.018, 4.687, 11.008], [1.074, 0.612, 12.449], [7.968, 6.648, 6.69], [6.406, 6.023, 13.713], [10.433, 0.871, 7.885], [6.603, 4.826, 8.682], [6.403, 6.927, 12.368], [10.237, 1.318, 6.33], [4.014, 3.687, 13.158], [2.333, 4.849, 14.788], [6.218, 0.187, 12.666], [1.543, 5.187, 10.849], [8.426, 7.992, 5.834], [3.609, 2.041, 11.276], [4.81, 2.818, 12.055], [3.906, 7.888, 8.24], [1.349, 6.537, 10.027], [9.047, 0.356, 5.706], [1.273, 0.52, 8.716], [5.052, 3.951, 6.86], [8.095, 9.594, 6.208], [8.754, 8.41, 8.772], [5.483, 3.834, 10.994], [4.127, 8.77, 11.353], [3.085, 2.669, 9.888], [2.573, 0.771, 6.176], [4.541, 2.48, 7.311], [5.128, 10.182, 6.341], [2.556, 9.011, 11.826], [0.254, 2.002, 12.576], [8.567, 9.068, 11.819], [4.791, 0.88, 16.559], [6.684, 4.67, 10.306], [4.918, 7.593, 12.18], [2.497, 4.234, 13.31], [2.551, 4.192, 10.045], [2.201, 5.462, 12.291], [2.347, 10.496, 7.612], [5.879, 1.782, 12.68], [4.578, 6.407, 8.091], [9.545, 3.578, 10.366], [10.038, 2.223, 11.115], [6.703, 6.125, 11.0], [9.573, 2.006, 13.702], [7.896, 7.128, 8.259], [5.435, 1.147, 7.023], [3.135, 2.264, 6.515], [9.962, 4.317, 7.303], [7.763, 10.45, 12.15], [4.354, 2.448, 8.917], [2.32, 7.533, 8.001], [6.473, 6.124, 6.332], [8.878, 5.3, 6.58], [1.109, 0.936, 5.495], [4.112, 8.454, 9.758], [0.96, 6.769, 8.476], [9.624, 3.639, 8.75], [4.681, 8.892, 7.226], [5.628, 5.337, 7.483], [1.803, 1.894, 9.344], [3.78, 10.468, 5.417], [10.193, 9.017, 12.066], [1.371, 3.109, 12.989], [1.003, 10.017, 9.959], [5.566, 5.992, 22.479], [6.821, 2.49, 24.06], [8.229, 4.181, 18.951], [5.516, 2.496, 20.21], [8.289, 5.994, 22.665], [5.566, 2.491, 22.478], [5.529, 0.741, 24.435], [0.224, 7.63, 16.571], [5.527, 7.747, 24.434], [0.488, 10.658, 18.363], [2.035, 6.251, 19.527], [5.914, 7.47, 15.888], [0.274, 4.243, 24.426], [9.405, 7.742, 22.953], [4.369, 7.741, 20.825], [9.819, 7.631, 20.86], [4.288, 4.241, 20.826], [5.485, 2.815, 16.783], [8.074, 0.826, 18.432], [6.823, 9.489, 24.06], [6.595, 0.664, 19.888], [3.041, 2.493, 22.674], [5.569, 9.488, 22.477], [9.403, 4.242, 22.952], [0.275, 0.742, 24.427], [10.027, 7.931, 18.384], [8.291, 9.492, 22.666], [9.164, 2.323, 19.21], [1.312, 3.053, 18.56], [4.153, 7.745, 22.964], [2.452, 4.766, 17.149], [7.97, 7.741, 24.483], [2.715, 4.243, 24.486], [6.731, 8.106, 19.926], [5.527, 4.245, 24.435], [9.485, 4.24, 20.814], [7.968, 4.242, 24.479], [1.566, 9.491, 24.06], [4.423, 6.084, 18.821], [0.273, 7.742, 24.427], [8.475, 7.188, 16.507], [0.364, 2.685, 15.922], [5.796, 6.152, 20.26], [4.061, 3.669, 15.828], [0.288, 2.606, 20.343], [0.317, 5.986, 22.47], [1.576, 4.17, 20.754], [1.567, 5.99, 24.059], [6.822, 5.992, 24.06], [4.492, 9.096, 18.52], [4.288, 0.832, 20.838], [6.856, 2.588, 18.337], [9.404, 0.743, 22.954], [3.038, 9.495, 22.674], [2.714, 0.743, 24.489], [3.039, 5.994, 22.673], [0.314, 2.49, 22.472], [7.97, 0.741, 24.482], [4.155, 0.743, 22.966], [10.21, 0.738, 20.9], [5.638, 9.415, 15.915], [0.112, 9.415, 20.192], [5.312, 9.625, 20.329], [4.155, 4.245, 22.963], [6.396, 4.79, 16.587], [2.978, 4.388, 19.248], [2.1, 7.74, 17.274], [0.316, 9.488, 22.472], [8.287, 2.492, 22.666], [1.568, 2.492, 24.058], [2.713, 7.743, 24.488], [0.334, 5.874, 20.421], [3.672, 9.547, 15.712], [6.142, 10.044, 14.153], [0.239, 9.487, 15.769], [7.699, 7.923, 12.59], [0.422, 4.193, 17.102], [8.398, 4.58, 14.669], [8.715, 2.854, 15.227], [8.037, 8.041, 18.41], [6.983, 2.284, 15.468], [5.094, 10.048, 11.665], [3.131, 7.792, 18.823], [0.264, 5.728, 16.035], [6.722, 4.229, 20.322], [10.122, 5.159, 18.638], [0.484, 0.632, 16.625], [8.943, 3.802, 17.015], [2.993, 4.455, 15.917], [7.53, 6.16, 18.866], [3.542, 0.309, 16.194], [2.005, 8.869, 19.862], [9.047, 1.088, 16.62], [2.367, 0.966, 16.307], [8.704, 9.662, 19.378], [7.159, 9.506, 17.421], [7.115, 6.038, 15.51], [4.353, 2.95, 18.602]]}, "run_times": ["melt and quench of 2 cells with the learned potential PET-MAD, 64 runs (170 atoms): 2,084 to 5,626 s each on 4 vCPUs (AMD EPYC, Intel Xeon).", "r²SCAN relaxation, 126 runs (170 atoms): 123 to 1,141 s each on 16 vCPUs (AMD EPYC, Intel Xeon).", "HSE06 single point, 4 runs (170 atoms): 560 to 1,243 s each on 16 vCPUs (Intel Xeon)."]}